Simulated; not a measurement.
{"formula": "Hf3IrAl3Ge2", "space_group": "P-62m", "property": "magnetic ground state among collinear orders", "method": {"name": "r²SCAN", "program": "dft", "known_error": "On metals with no moment on V to Ni or in an f shell in our tests, it told rightly whether a magnet has a net moment or is an antiferromagnet in 4 of 7, gave moments to 7 of 18 that have no magnetic order, and made weak magnets' moments several times too large. Its competing phases and elements may have used any of our builds. Put on one zero, their energies agreed within 0.13 meV per atom in nine of ten, but about one magnetic run in fifty ended in another state."}, "notes": ["The moments are spins alone, and a site's is that within a sphere whose radius is about 0.4 of its atom's shortest bond.", "The values with spin–orbit coupling rest on a further run, with no atom moved and the spins started along c. All the others leave it out.", "The polarisation is averaged over about 0.1 eV."], "caution": "Some of these results are doubtful; see the notes after them.", "structure": {"cell": {"a": 6.674, "c": 3.972}, "sites": [["Hf", "3f", 0.4115, 0, 0], ["Ir", "1a", 0, 0, 0], ["Al", "3g", 0.7611, 0, 0.5], ["Ge", "2d", "1/3", "2/3", 0.5]], "relaxed_in": "r²SCAN", "starting_structure": "a calculated one from the Alexandria database"}, "values": {"magnetic_order": "ferromagnetic", "kind_of_order_is_decided_in_this_method": true, "net_moment_μB_per_formula_unit": 0.71, "magnetisation_T": 0.054, "site_moments_μB": {"Hf": 0.11}, "spin_polarisation_at_fermi_level_percent": 6, "with_spin_orbit": {"net_spin_moment_μB_per_formula_unit": 0.0}, "without_it_on_the_same_k_points": {"net_spin_moment_μB_per_formula_unit": 0.54}, "list_of_orders": [{"order": "parallel spins", "energy_meV_per_magnetic_atom": 0}, {"order": "no moments", "energy_meV_per_magnetic_atom": 4.0}]}, "ground_state": {"method": "r²SCAN", "program": "dft", "energy_above_hull_meV_per_atom": 79}, "notes_on_the_results": {"notes": ["By their coarse meshes of k-points, the list's energies can be several meV off.", "DFT often gives a metal weak moments that the real one lacks, so this one's may not be real.", "This is the lowest state found from seven collinear starts. The list's distances and energies, per Hf, are from rougher runs with fewer k-points, on the structure relaxed from parallel spins. With the full k-points, and relaxed only where that promised a gain, the best other state lies 4.7 meV per Hf higher.", "Its states at the Fermi level have no value with spin–orbit coupling, since the ground state and the further runs with it and without it don't all have the same net moment, which may or may not be the coupling's doing.", "The moments vanish in a run with spin–orbit coupling, so the magnetic order that is given may exist only without it."]}}